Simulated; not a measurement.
{"material": "amorphous SiO₂/largely crystalline HfO₂ with an oxide layer of 75% Ac and 25% Pb", "family": "dipole layers between amorphous silica and largely crystalline hafnia", "design": {"dopant": "Pb", "codopant": "Ac", "share": 75}, "added_cations_1e14_per_cm2": {"Ac": 5.44, "Pb": 1.81}, "method": "Learned potentials made this structure. NEP89 quenched the two films, and PET-MAD relaxed them, and then, with every mass set to 25 u, melted the middle of the stack at 5000 K, held it at 3200 K for 4.5 ps, cooled it to 1400 K in 9 ps and then to 100 K, and relaxed it. r²SCAN at 500 eV (PAW, Γ point, dipole correction) then relaxed it for up to 12 steps, towards 0.12 eV/Å. Atoms tagged 0 stayed where the potentials put them, and those tagged 2 moved as one body. The undoped stacks' and crystalline oxides' values were calculated beforehand in the DFT code, with the same PAW files. A threshold shift is the vacuum step of a blank, which is the same stack with a layer of HfO₂, less this stack's.", "check_against_measurements": "This method missed its check: for six elements, differences between mean shifts were 0.32 V off, where 0.25 was allowed and predicting no change gives 0.44. That supports a large change's direction, and not its size. The other quantities are unchecked. No measured shift was compared for Ac. No measured shift was compared for Pb.", "limits": "There is no silicon channel, gate metal or fixed charge, and the layer was put at the interface by hand. The potentials have no explicit long-range electrostatics. PET-MAD's energies favour large dipoles more than r²SCAN's do, so it probably exaggerates differences between layers. The slab's free faces can set its gap. The melt's height is fixed by an assumed volume for each oxide, which the added thickness mostly repeats.", "note": "This is one small glass. Its step scatters from glass to glass by 0.6 to 1.2 V, depending on the layer, so only the mean of many is a prediction. A state's shares are as the DFT code divides it among the atoms, and another division would give other shares.", "zero_of_the_shifts": "The blank only adds HfO₂ to HfO₂, which should shift nothing, yet its vacuum step lies 0.26 ± 0.05 V from that of the stack with no layer, for an unknown cause. So the zero of these shifts is unsure by about that much, and those from the blank were mostly more negative than the measured ones.", "threshold_shift_of_all_cells_V": {"mean": -0.815, "standard_error": 0.072, "cells": 127, "mean_from_the_stack_with_no_layer": -0.549}, "r2SCAN": {"vacuum_step_hafnia_less_silica_eV": -0.413, "slab_gap_eV": 4.173, "highest_filled_state_shares": {"Si": 0.0, "O": 0.96, "Hf": 0.04, "Ac": 0.0, "Pb": 0.0}, "lowest_empty_state_shares": {"Si": 0.23, "O": 0.63, "Hf": 0.0, "Ac": 0.1, "Pb": 0.03}, "threshold_shift_V": -1.609, "largest_force_left_eV_per_angstrom": 0.933, "dopants": {"Ac": {"effective_coordination_number": 5.99, "oxygen_bond_angstrom": 2.586, "share_of_its_oxygens_on_Si": 0.43, "share_of_its_oxygens_on_Hf": 0.65}, "Pb": {"effective_coordination_number": 3.17, "oxygen_bond_angstrom": 2.356, "share_of_its_oxygens_on_Si": 1.0, "share_of_its_oxygens_on_Hf": 0.0}}, "Si_O_Si_bridges": 39, "oxygens_on_one_Si": 18, "O_O_bonds": 0}, "structure_from_the_learned_potentials": {"cell_angstrom": [10.5, 10.5, 30.0], "elements": "Si O Si O Si O Si Si O O O Si O Si O O O Si O O O O Si O Si O O O O Si O O O O O O Si Si Si Si Si O O O O O Si O O O O O O O O O Si O O O Si Si O O O Si O Si O O Si Si O O Hf Hf O O Hf O Hf O O O O Hf Hf O Hf O Hf O O Hf O O O O O Hf O Hf O O O O Hf O O O O Hf O O Hf O O Hf Hf O O Hf O Hf Hf O Hf O O O Hf O O O Hf O O O O O O Hf Hf O O Ac O O Ac Pb O O Ac O O O O O Ac O Ac Ac Pb", "tags": "0101000011111101111111011001100100101110100001111000001000010100110100101212211221211221122211122111212111112212111122111222121212212212221212221111111111111111111", "positions_angstrom": [[3.743, 9.258, 7.296], [6.829, 5.178, 10.484], [0.996, 9.025, 6.454], [4.2, 1.05, 10.681], [5.669, 6.847, 7.462], [3.729, 0.395, 7.509], [1.188, 6.043, 6.135], [9.689, 3.949, 5.903], [10.014, 0.519, 12.545], [4.328, 6.221, 11.188], [9.304, 2.935, 13.229], [8.76, 1.004, 9.361], [1.843, 7.229, 10.249], [1.428, 3.782, 10.739], [6.398, 7.084, 8.887], [0.33, 8.89, 13.797], [4.865, 3.601, 11.076], [6.677, 8.952, 13.719], [0.219, 4.464, 9.898], [6.54, 0.472, 17.462], [6.386, 7.399, 14.154], [0.857, 2.551, 11.651], [3.985, 4.706, 6.256], [8.527, 10.069, 9.993], [6.561, 2.04, 17.104], [5.349, 4.508, 5.33], [6.988, 3.467, 7.164], [8.996, 2.064, 10.587], [8.296, 9.126, 13.416], [10.188, 5.199, 8.569], [9.614, 4.097, 7.531], [6.527, 2.868, 18.543], [8.946, 6.193, 8.853], [3.477, 3.138, 6.494], [2.041, 4.982, 11.625], [4.702, 2.614, 8.576], [5.488, 5.048, 11.421], [6.221, 5.817, 14.391], [4.118, 2.547, 10.086], [4.295, 1.884, 7.192], [9.799, 2.061, 12.014], [2.595, 9.152, 6.146], [4.532, 5.652, 7.506], [8.241, 4.316, 5.198], [0.747, 9.041, 8.065], [2.586, 3.093, 9.867], [9.188, 5.974, 15.439], [9.53, 0.272, 15.181], [9.631, 4.851, 16.578], [8.18, 1.117, 6.16], [0.695, 7.567, 5.787], [9.844, 1.242, 8.169], [0.072, 10.287, 5.966], [0.232, 5.026, 5.317], [1.516, 9.817, 10.462], [2.716, 5.594, 5.731], [6.854, 4.629, 6.012], [5.634, 1.477, 6.379], [7.288, 1.22, 8.57], [5.975, 5.073, 12.981], [9.772, 1.103, 6.518], [9.65, 10.004, 13.772], [5.046, 8.304, 6.959], [3.22, 8.6, 8.689], [7.842, 7.569, 10.921], [7.619, 6.446, 9.825], [6.85, 6.189, 6.522], [1.74, 8.676, 9.384], [0.929, 5.877, 7.746], [10.278, 2.436, 5.719], [2.707, 6.478, 11.49], [7.044, 1.832, 7.074], [5.295, 2.463, 16.206], [3.018, 3.126, 22.789], [5.016, 9.826, 16.491], [1.769, 6.618, 24.376], [5.872, 4.873, 24.8], [4.45, 1.38, 20.958], [5.296, 10.188, 20.182], [0.622, 4.869, 24.802], [1.77, 3.121, 24.376], [9.41, 0.251, 18.897], [8.267, 3.12, 22.79], [9.688, 1.492, 21.117], [4.992, 5.436, 15.419], [9.681, 8.368, 23.272], [7.019, 3.121, 24.376], [6.19, 8.27, 17.357], [10.255, 5.207, 19.581], [0.625, 8.369, 24.796], [4.432, 8.373, 23.271], [5.546, 10.122, 22.986], [1.326, 6.464, 19.716], [3.813, 3.827, 16.375], [3.015, 5.587, 17.19], [0.624, 1.371, 24.799], [8.266, 6.624, 22.789], [9.46, 4.67, 21.216], [4.11, 4.707, 20.841], [2.186, 0.032, 17.618], [3.065, 4.874, 24.748], [4.857, 6.795, 17.206], [0.295, 6.617, 22.986], [1.667, 0.378, 19.672], [4.471, 8.649, 21.109], [3.826, 3.447, 18.479], [8.607, 10.153, 20.631], [7.038, 9.09, 19.985], [0.297, 3.121, 22.985], [3.016, 10.12, 22.788], [1.229, 3.78, 19.381], [9.682, 4.869, 23.273], [6.647, 4.232, 20.686], [2.248, 3.37, 15.447], [8.114, 2.921, 20.742], [3.896, 8.156, 16.042], [8.316, 1.374, 24.747], [1.768, 10.119, 24.373], [0.344, 1.836, 19.306], [9.826, 8.621, 21.088], [7.029, 1.199, 20.619], [9.682, 1.371, 23.272], [5.874, 1.371, 24.801], [7.018, 6.622, 24.375], [5.038, 3.09, 20.077], [3.066, 8.371, 24.746], [2.907, 5.231, 19.258], [3.066, 1.373, 24.741], [6.166, 5.406, 17.889], [8.313, 4.872, 24.744], [4.432, 4.872, 23.272], [1.172, 8.957, 17.232], [8.317, 8.372, 24.748], [8.266, 10.122, 22.79], [7.858, 4.442, 17.669], [5.545, 3.121, 22.987], [3.016, 6.621, 22.789], [5.874, 8.374, 24.799], [0.858, 1.557, 17.408], [0.293, 10.12, 22.986], [9.329, 7.428, 16.07], [4.434, 1.371, 23.27], [7.02, 10.121, 24.377], [5.545, 6.623, 22.985], [4.126, 10.05, 18.536], [10.399, 2.74, 15.345], [7.617, 5.417, 15.221], [5.813, 9.37, 12.45], [1.826, 8.708, 20.793], [2.557, 0.278, 12.065], [7.947, 2.656, 16.51], [2.372, 7.238, 12.858], [6.473, 6.655, 20.35], [3.333, 0.309, 16.058], [8.565, 5.989, 18.857], [10.205, 5.872, 14.199], [4.209, 6.819, 19.116], [6.384, 9.862, 15.019], [1.66, 7.477, 15.322], [9.176, 3.34, 18.993], [6.343, 9.469, 10.25], [8.554, 9.436, 17.023], [10.194, 7.242, 12.251]]}, "structure_after_r2SCAN": {"cell_angstrom": [10.5, 10.5, 30.0], "elements": "Si O Si O Si O Si Si O O O Si O Si O O O Si O O O O Si O Si O O O O Si O O O O O O Si Si Si Si Si O O O O O Si O O O O O O O O O Si O O O Si Si O O O Si O Si O O Si Si O O Hf Hf O O Hf O Hf O O O O Hf Hf O Hf O Hf O O Hf O O O O O Hf O Hf O O O O Hf O O O O Hf O O Hf O O Hf Hf O O Hf O Hf Hf O Hf O O O Hf O O O Hf O O O O O O Hf Hf O O Ac O O Ac Pb O O Ac O O O O O Ac O Ac Ac Pb", "tags": "0101000011111101111111011001100100101110100001111000001000010100110100101212211221211221122211122111212111112212111122111222121212212212221212221111111111111111111", "positions_angstrom": [[3.743, 9.258, 7.296], [6.765, 5.23, 10.5], [0.996, 9.025, 6.454], [4.31, 1.074, 10.659], [5.669, 6.847, 7.462], [3.729, 0.395, 7.509], [1.188, 6.043, 6.135], [9.689, 3.949, 5.903], [9.585, 0.883, 12.505], [4.229, 6.301, 11.178], [8.934, 3.404, 12.877], [8.765, 1.087, 9.362], [1.769, 7.251, 10.204], [1.413, 3.833, 10.804], [6.398, 7.084, 8.887], [-0.42, 9.003, 13.472], [4.822, 3.668, 11.063], [6.035, 9.232, 13.485], [0.258, 4.509, 9.883], [6.0, 0.93, 16.984], [6.063, 7.667, 13.979], [0.694, 2.717, 11.717], [3.985, 4.706, 6.256], [8.593, 10.206, 10.11], [5.886, 2.494, 16.662], [5.349, 4.508, 5.33], [6.988, 3.467, 7.164], [8.923, 2.339, 10.38], [7.543, 9.691, 12.937], [10.188, 5.199, 8.569], [9.614, 4.097, 7.531], [5.726, 3.293, 18.102], [8.946, 6.193, 8.853], [3.477, 3.138, 6.494], [2.016, 5.049, 11.672], [4.702, 2.614, 8.576], [5.392, 5.134, 11.402], [5.837, 6.115, 14.301], [4.112, 2.564, 10.1], [4.295, 1.884, 7.192], [9.578, 2.383, 11.871], [2.595, 9.152, 6.146], [4.532, 5.652, 7.506], [8.241, 4.316, 5.198], [0.747, 9.041, 8.065], [2.553, 3.062, 9.958], [8.78, 6.336, 15.511], [8.92, 0.389, 14.994], [9.133, 5.277, 16.72], [8.18, 1.117, 6.16], [0.695, 7.567, 5.787], [9.844, 1.242, 8.169], [0.072, 10.287, 5.966], [0.232, 5.026, 5.317], [1.639, 9.879, 10.454], [2.716, 5.594, 5.731], [6.854, 4.629, 6.012], [5.634, 1.477, 6.379], [7.288, 1.22, 8.57], [5.857, 5.226, 12.966], [9.772, 1.103, 6.518], [9.027, 10.247, 13.513], [5.046, 8.304, 6.959], [3.22, 8.6, 8.689], [7.862, 7.588, 10.898], [7.611, 6.446, 9.821], [6.85, 6.189, 6.522], [1.744, 8.715, 9.398], [0.929, 5.877, 7.746], [10.278, 2.436, 5.719], [2.599, 6.575, 11.505], [7.044, 1.832, 7.074], [4.582, 2.817, 15.778], [2.298, 3.741, 22.496], [4.368, 10.276, 16.242], [1.049, 7.233, 24.082], [5.152, 5.488, 24.506], [3.765, 2.01, 20.704], [4.653, 10.801, 20.016], [-0.098, 5.484, 24.509], [1.049, 3.735, 24.082], [8.744, 0.738, 18.624], [7.547, 3.735, 22.496], [8.987, 2.062, 20.835], [4.508, 5.809, 15.178], [8.961, 8.983, 22.978], [6.299, 3.736, 24.083], [5.456, 8.719, 17.214], [9.468, 5.684, 19.144], [-0.096, 8.984, 24.502], [3.711, 8.987, 22.978], [4.826, 10.737, 22.693], [0.541, 6.897, 19.297], [3.167, 4.248, 15.999], [2.309, 6.054, 16.754], [-0.096, 1.986, 24.505], [7.546, 7.239, 22.496], [8.758, 5.24, 20.88], [3.362, 5.245, 20.4], [1.635, 0.618, 17.459], [2.345, 5.489, 24.454], [4.138, 7.239, 16.916], [-0.425, 7.232, 22.693], [1.054, 1.026, 19.45], [3.809, 9.196, 20.813], [3.05, 3.878, 18.076], [7.937, 10.72, 20.366], [6.36, 9.669, 19.722], [-0.423, 3.736, 22.692], [2.295, 10.735, 22.494], [0.481, 4.263, 19.031], [8.962, 5.484, 22.979], [5.931, 4.747, 20.24], [1.663, 3.725, 15.044], [7.412, 3.493, 20.505], [3.375, 8.582, 15.642], [7.596, 1.989, 24.454], [1.048, 10.734, 24.079], [-0.361, 2.331, 19.012], [9.144, 9.204, 20.804], [6.333, 1.768, 20.342], [8.962, 1.986, 22.978], [5.153, 1.986, 24.508], [6.297, 7.236, 24.081], [4.311, 3.633, 19.668], [2.346, 8.986, 24.453], [2.117, 5.672, 18.835], [2.346, 1.988, 24.447], [5.331, 5.847, 17.736], [7.593, 5.487, 24.451], [3.711, 5.487, 22.979], [0.845, 9.38, 17.456], [7.597, 8.986, 24.454], [7.546, 10.737, 22.497], [7.052, 4.901, 17.455], [4.825, 3.736, 22.694], [2.296, 7.236, 22.496], [5.154, 8.989, 24.505], [0.202, 2.005, 17.129], [-0.427, 10.735, 22.692], [8.98, 7.839, 15.975], [3.714, 1.986, 22.977], [6.3, 10.736, 24.083], [4.825, 7.238, 22.691], [3.605, 10.764, 18.285], [9.773, 3.168, 15.098], [7.154, 5.861, 15.312], [5.016, 9.303, 12.205], [1.177, 9.109, 20.242], [2.882, 0.058, 12.13], [7.234, 3.233, 16.13], [2.175, 7.414, 12.803], [5.634, 7.232, 20.008], [2.619, 0.615, 15.766], [7.722, 6.524, 18.572], [9.741, 6.026, 14.267], [3.288, 7.397, 18.738], [5.668, 10.185, 14.71], [1.098, 8.036, 15.224], [8.378, 3.798, 18.727], [6.386, 9.554, 10.229], [7.834, 9.756, 16.903], [9.978, 7.155, 12.132]]}, "run_times": ["melt and quench of 2 cells with the learned potential PET-MAD, 64 runs (163 atoms): 2,033 to 6,212 s each on 4 vCPUs (AMD EPYC, Intel Xeon).", "r²SCAN relaxation, 128 runs (163 atoms): 341 to 1,994 s each on 16 vCPUs (AMD EPYC, Intel Xeon).", "HSE06 single point, 4 runs (163 atoms): 802 to 1,280 s each on 16 vCPUs (AMD EPYC, Intel Xeon)."]}